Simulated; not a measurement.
{"formula": "PdCu2Zn", "space_group": "P4/mmm", "property": "Bader charges", "method": {"name": "r²SCAN, with Bader's analysis of the density", "program": "our DFT code", "known_error": "In our tests on over 100 crystals, our DFT code's and VASP's mean charges of an element differed by 0.01 e in the median, and by about 0.3 e at most, in perchlorates, where our DFT code's match a calculation with all the electrons."}, "notes": ["A Bader charge is not an oxidation state: in a salt it's usually smaller, and in an alloy it also counts how the atoms share the space.", "Our own script averages the atoms' charges, and gives any maximum of the density on a bond between two like atoms of a non-metal or metalloid to those atoms.", "Electrons between the atoms, as in an electride, count as an atom's unless the density has a maximum there."], "values": {"mean_charges_e": {"Pd": -0.49, "Cu": 0.05, "Zn": 0.39}, "mean_basin_volumes_Å3": {"Pd": 16.1, "Cu": 11.8, "Zn": 11.3}}, "structure": {"cell": {"a": 3.665, "c": 3.802}, "sites": [["Pd", "1a", 0, 0, 0], ["Cu", "2e", 0, 0.5, 0.5], ["Zn", "1c", 0.5, 0.5, 0]], "relaxed_in": "r²SCAN", "starting_structure": "a calculated one from the Alexandria database"}, "ground_state": {"method": "r²SCAN", "program": "our DFT code", "energy_above_hull_meV_per_atom": 24, "magnetic_order": "none"}, "run_times": {"this_property": ["Our DFT code, r²SCAN single point with Bader charges (4 atoms, 3,888 k-points): 21 s on 4 vCPUs (AMD EPYC)."]}}